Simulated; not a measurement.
{"film": "amorphous In–Zn oxide (In:Zn = 1:5)", "defect": "a doubly ionised oxygen vacancy", "series": "Oxygen vacancies in whole cells of amorphous In–Ga–Zn oxides, from film to film", "method": "Plane-wave PAW DFT in our DFT code, at the one k-point (¼, ¼, ¼) and at the film's own fixed lattice. r²SCAN found the structures, with the middle of a smooth cutoff at 330 eV in the searches and then at 540 eV. HSE06, DD-PBE0 and HISS are single points at those structures, at 510 eV. DD-PBE0 has 1/ε∞ = 0.253 of exact exchange, by the film's calculated ε∞, and HISS is a double range-separated hybrid. An even number of electrons was relaxed without spin, and then tested for a lower magnetic state in r²SCAN, but not in the hybrids. \"HSE06, relaxed\" has each structure converged again in HSE06. The search alone was at the k-point (½, ½, ½). A site is named by the metals about its O in the perfect film. A vacancy's site is the O's place that is left over when all O are matched to those by the least movement. The vacancy was relaxed at every O, and again with each near O halfway into it. Further starts came from a learned potential, which relaxed nine hard shakes at every O, and annealed the 16 lowest sites for 16 ps at up to 900 K. The neutral vacancy was relaxed at every O and about the lowest ionised forms, with metals drawn together, but had no anneal of its own, which may raise the level. A neutral form counts only if it keeps its electrons, though one that gives them to the conduction band may lie lower. A minimum or a hop wasn't kept if its atoms that move over 0.5 Å (16 or more, for a neutral form) form a chain across the cell, and so join their own images. A glass can relax for good when it's disturbed. So at low or limiting minima the defect was undone and the film relaxed, and any gain of over 0.05 eV was added back there, and at each minimum that is nearer to that film than to the first. That test can miss a gain, so a low site may still owe some of its depth to one. It can also find a gain that a form hadn't taken, which puts that form too high. A vacancy's O was put back in its own place and in other holes, 24 of them for the lowest sites. A minimum's chain across the cell was counted from the first film. But once the search had ended, up to two refused minima of charge +2 were tested further, if they lay over 0.05 eV under the lowest and had no chain as counted from a film that had relaxed for good. Each was kept if it stayed that low after more tests for a gain, and also after allowing for its change against plain vacancies in a cell four times as large. A gain that those tests found was also added back at any kept minimum that is nearer to its film than to every earlier one. The table's energies are r²SCAN single points at 540 eV on the search's structures. An O's lowest minimum may also be one that the search for hops came upon, and the low sites were searched hardest. The cell's lowest were relaxed again at 540 eV. A linear fit of ours, of the hybrids' energies to interatomic distances, then picked any further minima of charge +2 that a hybrid might put under the lowest, and up to three of those were converged too. One was passed over if it lay in another relaxed film, or if its own or a neighbour's undoing showed a gain in r²SCAN, or by that fit one of over half its depth in a hybrid. No value is the fit's. A formation energy has the Fermi level at the same method's conduction edge, with the atoms at rest, counts O from ½O₂ and H from ½H₂, and has Kumagai and Oba's correction for a charge's images, as the mean over the cell's converged structures at that charge. The level is the Fermi level at which the lowest forms that were found at the two charges tie, wherever they lie in the cell. It's counted from that edge, so one in the gap is negative. Lengths, charges and harmonic wavenumbers are r²SCAN's. In, Ga and Zn count as bonded to O within 2.65, 2.35 and 2.5 Å, and to H within 2.45, 2.2 and 2.25. A bond to O is broken or made if it passes that by 0.15 Å on both sides.", "film's_making": "The film is modelled by 6 cubic, periodic and stoichiometric cells of 150 atoms, with no surface and no hydrogen of their own. A learned potential cooled each from a melt, at 30 K/ps from 1,900 to 700 K, at no pressure. Most compositions were cooled more slowly, but those like this one then tend to crystallise. 2 more of this film's cells were dropped for beginning to crystallise. r²SCAN relaxed the cells to zero pressure, though a cube keeps a shear stress of about 1 GPa, and aged them: it put a vacancy (neutral, and +2) or a proton at each O, or a hydride beside each metal atom, relaxed, undid that and relaxed again, and kept any form that was over 0.04 eV lower with no O–O or metal–metal bond. A wider search can still find lower ones. A sputtered or ALD film isn't made so, and its structure may differ.", "known_errors": "In six cells of different compositions, r²SCAN's search for the ionised vacancy went on with more starts at every O, about 65% more hops and a longer anneal at 1,000 K, which lowered the lowest site in two, by 0.05 and 0.15 eV (2 and 10% of the long-range barrier). None of those cells was of lowered density. A minimum that is nearer to several relaxed films than to the first takes the greatest of their gains, which may be too much. At the search's own sites every method takes r²SCAN's gain, which the lowest has in about a third of the cells. Some of a site's depth in a hybrid may be a gain of the film's that r²SCAN lacks. The remaining tests were of defects at single sites in such films. Forms in five compositions were relaxed again in cells eight times as large, in r²SCAN at the lower cutoff and with no new search. Some bare vacancies then gave their electrons to the band, and fell by 0.4 to 1.5 eV (30% of r²SCAN's gap or more), so the small cell can hold forms that a film wouldn't. They were all three neutral ones whose filled level lay within 0.3 eV of the conduction edge, three of 13 from there to 0.7, and seven of nine at +1 within 0.6, but none of 13 deeper forms. With electrons kept at the defect, 39 levels moved by 0.05 eV (root mean square; 4% of that gap), and 81 formation energies by 0.06, but 20 others, in which more than five atoms move over 0.5 Å, by 0.18 (15%). At the same structures, 16 r²SCAN levels differed in VASP by 0.04 eV, and 40 formation energies by 0.07 (root mean squares; 3 and 5% of the gap). From each method's conduction edge, 29 levels lay on average 0.57 eV higher in r²SCAN than in the RPA with G₀W₀'s edge, and 0.40 higher in HSE06 (19 and 14% of G₀W₀'s gap). DD-PBE0's and HISS's differed from the RPA's by 2 and 5% of it (root mean squares), though their gaps are 17% wider.", "lab_check": "We found no measured thermodynamic level or formation energy of this defect in an amorphous film, so those and their trends with composition are unchecked. In crystalline ZnO, each method makes the vacancy deep, with no stable +1 charge, as is observed. Its filled level's depth there was 32% (1.0 eV) less than its absorption peak's energy in HSE06, which misses our bar of 0.8 eV, and 9 to 11% less in DD-PBE0 and HISS. With no bar set, 53 neutral vacancies' filled levels in amorphous InGaZnO₄ were compared with the mean optical depths of states in two sorts of transistor, which were put down to vacancies only by comparison with DFT. On average HSE06's were 17 and 31% too shallow, DD-PBE0's 36 and 13% too deep, and HISS's within 15%. HSE06's gap of amorphous InGaZnO₄ is 21% under measured ones, and DD-PBE0's and HISS's are 8 to 9% over.", "cell": {"name": "cell 5", "atoms": "In12 Zn60 O78", "side_Å": 12.18, "film's_density_g/cm³": 5.92, "defects_per_cm³": "6e+20"}, "table_in_r²SCAN": {"columns": "the O that was taken out and its metals; after a plain relaxation, the O whose place is vacant, the furthest move of an atom in Å and the energy; and the energy of the lowest minimum that was found with the first O's place vacant. Energies are in eV, over the table's lowest.", "rows": ["72 InZn3 72 0.8 1.39 1.24", "73 Zn4 73 0.7 0.74 0.32", "74 Zn4 74 0.4 1.85 1.67", "75 InZn3 75 0.6 2.37 1.72", "76 Zn4 76 0.8 1.57 1.46", "77 Zn4 77 0.9 2.06 2.06", "78 InZn3 78 0.5 2.05 1.79", "79 In2Zn2 79 1.0 1.39 1.39", "80 InZn3 80 0.8 1.32 1.32", "81 Zn4 81 1.4 0.58 0.38", "82 Zn4 82 0.8 1.44 1.44", "83 Zn4 83 1.0 1.91 1.91", "84 Zn4 84 1.0 1.88 1.84", "85 In2Zn2 85 0.9 1.37 0.73", "86 Zn4 86 0.8 1.59 1.59", "87 In2Zn2 87 0.9 1.05 0.60", "88 In2Zn2 88 0.8 1.37 1.37", "89 Zn4 89 0.7 2.39 2.39", "90 Zn4 90 0.7 1.30 0.81", "91 In2Zn2 91 1.5 1.60 1.60", "93 Zn4 93 0.7 1.76 1.72", "94 Zn4 94 0.8 0.92 0.92", "95 Zn4 95 1.0 1.20 1.20", "96 In2Zn2 96 0.7 0.84 0.76", "97 In2Zn3 117 2.3 0.38 1.29", "98 Zn4 98 0.8 2.00 1.57", "99 Zn4 99 1.0 1.23 1.15", "100 Zn4 100 0.6 1.71 1.69", "101 In2Zn3 101 0.7 1.37 1.37", "102 Zn4 102 0.7 1.25 1.18", "103 Zn4 103 0.9 1.63 1.63", "104 In2Zn2 104 0.8 1.28 1.02", "105 In2Zn 105 0.5 1.65 1.65", "106 InZn3 106 0.4 2.17 2.17", "107 InZn3 107 0.5 2.08 1.37", "108 InZn3 108 0.8 1.14 1.12", "109 InZn3 109 1.0 1.59 1.43", "110 InZn3 110 0.7 1.32 0.90", "111 Zn4 111 0.9 1.54 1.50", "112 InZn3 112 0.6 1.50 1.45", "113 InZn3 113 0.5 2.11 2.11", "114 Zn4 114 0.8 1.69 1.69", "115 In2Zn2 115 0.5 1.20 0.92", "116 Zn4 116 1.0 1.18 1.16", "117 Zn4 117 0.8 0.38 0.38", "118 Zn4 118 0.5 0.93 0.54", "119 In2Zn2 119 0.7 2.10 1.96", "120 In2Zn2 120 0.6 1.52 1.52", "121 Zn4 121 0.9 1.56 1.29", "122 Zn4 122 0.9 2.05 1.70", "123 In2Zn2 123 0.5 1.99 1.99", "124 InZn3 124 1.9 1.16 0.49", "125 Zn4 125 1.0 1.66 1.40", "126 InZn3 126 1.2 0.94 0.89", "127 In2Zn 127 1.1 1.52 1.25", "128 InZn3 128 1.3 1.08 1.02", "129 Zn4 129 1.1 1.81 1.78", "130 Zn4 130 0.8 2.10 2.10", "131 InZn2 131 1.4 0.73 0.20", "132 In2Zn3 132 1.5 2.15 2.15", "133 Zn4 133 1.2 0.60 0.22", "134 InZn2 131 1.8 0.73 0.00", "135 Zn4 135 0.9 0.85 0.72", "136 InZn3 136 0.6 1.77 1.48", "137 Zn5 137 0.6 1.71 1.36", "138 Zn4 138 1.0 1.68 1.59", "139 InZn3 139 1.2 1.61 1.49", "140 Zn4 140 0.9 1.34 1.13", "141 In3Zn 141 1.5 1.55 1.55", "142 InZn2 142 0.6 1.69 1.59", "143 In2Zn3 143 0.5 2.27 2.24", "144 Zn4 144 0.7 1.46 1.46", "145 InZn4 145 1.0 1.06 0.89", "146 InZn4 146 0.8 1.33 1.04", "147 In2Zn2 147 0.7 0.69 0.50", "148 Zn4 148 0.7 2.06 2.06", "149 In2Zn 149 0.5 1.33 1.27"], "after_a_plain_relaxation": {"mean_eV": 1.47, "standard_deviation_eV": 0.47, "mean_by_metals_eV": {"InZn2": "1.05 at 3 sites", "In2Zn2": "1.37 at 12 sites", "Zn4": "1.48 at 35 sites", "In2Zn": "1.50 at 3 sites", "In2Zn3": "1.54 at 4 sites", "InZn3": "1.60 at 16 sites"}}}, "O_whose_plain_relaxation_failed_or_spanned_the_cell": {"In3Zn": 1}, "cell's_gap_eV": {"r²SCAN": 1.04, "HSE06": 2.18, "DD-PBE0": 2.9, "HISS": 3.08, "HSE06, relaxed": 2.22}, "lowest_at_charge_+2": [{"site": "O 134 (InZn2)", "its_metals_in_the_perfect_film_(and_how_many_O_each_has)": "Zn at 1.94 Å (4 O), Zn at 1.95 Å (4 O), In at 2.15 Å (5 O)", "film's_change": {"furthest_move": "O by 1.53 Å", "move_over_0.5_Å": "6 O and 4 Zn", "bonds_broken": "1 In–O and 5 Zn–O", "bonds_made": "2 In–O and 6 Zn–O"}, "atoms_within_3.5_Å_xyz": "Zn 0.83 1.09 0.85; O 0.16 1.18 -1.10; In -1.48 -0.77 1.35; O 2.36 -0.19 1.04; O 0.11 0.38 2.58; Zn 1.61 -1.96 0.68; O -2.61 0.62 0.15; Zn -1.70 1.82 -1.25; O -0.05 -2.35 1.60; O -2.02 -2.01 -0.50; Zn -0.50 -2.36 -1.66; Zn -0.07 0.26 -3.10; O 1.46 -2.52 -1.23; Zn -2.80 -0.56 -1.55; O 1.45 2.91 0.66; In 1.46 2.75 -1.50", "formation_energy_eV": {"r²SCAN": 1.89, "HSE06": 2.13, "DD-PBE0": 2.77, "HISS": 3.13, "HSE06, relaxed": 2.16}}, {"site": "O 134 (InZn2)", "its_metals_in_the_perfect_film_(and_how_many_O_each_has)": "Zn at 1.94 Å (4 O), Zn at 1.95 Å (4 O), In at 2.15 Å (5 O)", "film's_change": {"furthest_move": "O by 1.56 Å", "move_over_0.5_Å": "6 O and 4 Zn", "bonds_broken": "1 In–O and 5 Zn–O", "bonds_made": "2 In–O and 6 Zn–O"}, "atoms_within_3.5_Å_xyz": "O 0.13 1.19 -1.04; Zn 0.80 1.10 0.89; In -1.74 -1.02 1.12; O 2.31 -0.17 1.11; Zn 1.59 -1.91 0.68; O -2.69 0.51 0.06; O -0.11 -2.22 1.61; Zn -1.73 1.79 -1.22; Zn -0.50 -2.44 -1.72; Zn -0.06 0.26 -3.06; O 0.43 1.07 2.86; O -2.14 -2.13 -0.67; O 1.43 -2.53 -1.21; O 1.48 2.93 0.67; Zn -2.84 -0.59 -1.69; In 1.45 2.77 -1.46", "formation_energy_eV": {"r²SCAN": 1.98, "HSE06": 2.19, "DD-PBE0": 2.83, "HISS": 3.12, "HSE06, relaxed": 2.21}}], "lowest_at_charge_0,_from_198_starts": [{"site": "O 131 (InZn2)", "trapped_electrons": {"of_the_highest_filled_level": "In with 3 O has 22% (and gains 0.78 e), Zn with 3 O has 10% (and gains 0.26 e)", "closest_of_those_metals": "In–Zn at 2.76 Å, against 3.44 in the perfect film"}, "film's_change": {"furthest_move": "Zn by 0.40 Å"}, "atoms_within_3.5_Å_xyz": "In 1.25 0.42 0.96; Zn -1.41 -0.33 0.90; Zn 0.02 -1.84 -0.97; O -1.87 -1.39 -0.68; O -0.03 -0.95 -2.80; O 2.07 -2.03 -0.94; O -2.56 1.23 1.21; O 0.04 -2.13 2.24; O 1.65 2.55 0.92; Zn 0.14 1.08 -3.05; Zn 0.79 3.15 -0.74; O 1.52 2.05 -2.15; O 1.42 0.59 3.08; O 3.44 0.41 0.41", "formation_energy_eV": {"r²SCAN": 2.5, "HSE06": 2.25, "DD-PBE0": 2.27, "HISS": 2.66, "HSE06, relaxed": 2.25}}, {"site": "O 131 (InZn2)", "trapped_electrons": {"of_the_highest_filled_level": "In with 3 O has 15% (and gains 0.67 e), Zn with 2 O has 12% (and gains 0.44 e)", "closest_of_those_metals": "In–Zn at 2.60 Å, against 3.44 in the perfect film"}, "film's_change": {"furthest_move": "Zn by 0.73 Å", "move_over_0.5_Å": "1 Zn", "bonds_broken": "1 Zn–O", "bonds_made": "1 Zn–O"}, "atoms_within_3.5_Å_xyz": "Zn -1.19 0.08 0.43; In 1.33 0.46 0.96; Zn 0.00 -1.87 -1.02; O -1.86 -1.31 -0.70; O -0.02 -0.94 -2.82; O 2.06 -2.02 -0.94; O -2.53 1.24 1.14; O 0.00 -2.17 2.22; O 1.71 2.58 0.92; Zn 0.16 1.09 -3.09; Zn 0.80 3.16 -0.73; O 1.53 2.06 -2.15; O 1.48 0.52 3.06", "formation_energy_eV": {"r²SCAN": 2.54, "HSE06": 2.33, "DD-PBE0": 2.35, "HISS": 2.76, "HSE06, relaxed": 2.25}, "notes": ["Converging it again in HSE06 moved an atom by 0.7 Å, to another structure, whose energy is the one given."]}], "level_(+2/0)_from_the_conduction_edge_eV": {"r²SCAN": 0.3, "HSE06": 0.06, "DD-PBE0": -0.25, "HISS": -0.23, "HSE06, relaxed": 0.05}, "methods_agree_on_its_sign": false, "notes": ["In the search, the defect was undone at 99 minima of charge +2, and gains of up to 0.08 eV were added back at 114 of all 554."], "run_times": ["rough r²SCAN relaxations of a search, in our DFT code, 102 runs (149 atoms): 308 to 1,505 s each on 4 vCPUs (AMD EPYC, Intel Xeon).", "relaxations with a learned potential, and not DFT, 2 runs (149 atoms): 48 to 68 s each on one shared H100.", "anneals by molecular dynamics, and relaxations with a learned potential, and not DFT, 2 runs (149 atoms): 255 to 324 s each on one shared H100.", "r²SCAN single points at the search's sites, with the search for lower states, in our DFT code, 6 runs (149 atoms): 37 to 77 s each on one H100.", "r²SCAN relaxation and single point, in our DFT code, 13 runs (149 to 150 atoms): 143 to 397 s each on 8 vCPUs (AMD EPYC, Intel Xeon).", "single points in HSE06, DD-PBE0, HISS, with the search for lower states, in our DFT code, 22 runs (149 atoms): 34 to 63 s each on one H100.", "HSE06 relaxation and single point, in our DFT code, 12 runs (149 atoms): 18 to 31 s each on one H100.", "single points in HSE06, DD-PBE0, HISS, with the search for lower states, in our DFT code (150 atoms): 31 s on one H200.", "HSE06 relaxation and single point, in our DFT code (150 atoms): 16 s on one H200.", "rough r²SCAN relaxations of a search, in our DFT code (150 atoms): 45 s on 8 vCPUs (AMD EPYC).", "single points in r²SCAN, HSE06, DD-PBE0, HISS, with the search for lower states, in our DFT code (150 atoms): 86 s on one H200.", "single points in HSE06, with the search for lower states, in our DFT code (150 atoms): 28 s on one H200.", "the whole cell's rough r²SCAN force constants, by finite differences, in our DFT code, 20 runs (149 atoms): 96 to 162 s each on one H100.", "r²SCAN saddle search and single point, in our DFT code, 10 runs (149 atoms): 205 to 1,043 s each on 8 vCPUs (AMD EPYC, Intel Xeon).", "HSE06 saddle search and single point, in our DFT code, 10 runs (149 atoms): 21 to 60 s each on one H100.", "the molecule O₂ in each method, in our DFT code (2 atoms): 44 s on one H200."]}